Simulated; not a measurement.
{"formula": "KAu(IO3)4", "space_group": "C2", "property": "point defect", "of": {"defect": "Cl on O's site", "site": ["O", "4c", 0.1177, 0.82, 0.4043]}, "method": {"name": "HSE06 supercell at one k-point, with the atoms held where r²SCAN left them after a search in PBEsol, and corrected for its size", "program": "VASP 6.6.1, with our DFT code for the band gap and the permittivities, and pydefect 0.10.1 for the correction"}, "notes": ["Only the nearest neighbours are listed, so longer bonds may be left out.", "The remaining notes are on the crystal's structure and ground state.", "In our tests on compounds of Rh, Ir, Pd, Pt or Au with oxygen or a halogen, the gap in r²SCAN was typically 30 to 50% narrower than HSE06's, which may itself be too wide."], "caution": "Some of these results are doubtful; see the notes after them.", "structure": {"cell": {"a": 13.477, "b": 5.485, "c": 8.373, "beta": 108.96}, "sites": [["K", "2a", 0, -0.008, 0], ["Au", "2b", 0, 0.8187, 0.5], ["I", "4c", 0.1533, 0.506, 0.3423], ["I", "4c", 0.1786, 0.5553, 0.8341], ["O", "4c", 0.0263, 0.4297, 0.1983], ["O", "4c", 0.1029, 0.8366, 0.7308], ["O", "4c", 0.1177, 0.82, 0.4043], ["O", "4c", 0.15, 0.3466, 0.5291], ["O", "4c", 0.1984, 0.1473, 0.1888], ["O", "4c", 0.1962, 0.6819, 0.0409]], "relaxed_in": "r²SCAN", "starting_structure": "a calculated one from the Materials Project"}, "values": {"host_band_gap_eV": 3.74, "stable_charges": [1, 0, -1], "transition_levels": [{"charges": "+1/0", "above_valence_band_eV": 2.72, "below_conduction_band_eV": 1.02}, {"charges": "0/-1", "above_valence_band_eV": 2.94, "below_conduction_band_eV": 0.8}]}, "ground_state": {"method": "r²SCAN", "program": "our DFT code", "energy_above_hull_meV_per_atom": 0, "magnetic_order": "none"}, "notes_on_the_results": {"notes": ["Charges from +1 to −1 were calculated, in a supercell of 72 atoms whose images lie 10.0 Å apart. There, at one mean-value k-point, away from Γ, VASP relaxed 13 defect structures with PBEsol, and then, with r²SCAN, the best at each charge that the defect held. A relaxation stops, often at its first step in the second functional, once it is predicted to gain under 4 meV more in the first or 8 meV in the second, and that gain is counted. One that runs out of steps may have up to 50 meV left. The size correction (after Kumagai and Oba) uses a static permittivity of 6.8 to 11.2 by axis. Of three sites it is on the one that is lowest at a charge of +1, by 0.02 and 0.39 eV in PBEsol. Its other charges were started only there, and on another site its levels may differ. Of the six sites that O has, only three were calculated.", "VASP then ran HSE06 on three of the defect's structures and on the perfect cell, with the atoms held. Those are the states that were stable in r²SCAN or might become so, and the hybrid hasn't tested any other charge. The valence-band top is the perfect cell's highest level, moved by r²SCAN's step from its k-point to the true top, and the gap of 3.7 eV is HSE06's by our DFT code. These values leave out spin–orbit coupling, which widens the ground state's gap by 0.02 eV.", "As the Fermi level rises through the gap, the defect's charge goes from +1 to 0, then −1. (+1/0) lies 2.72 eV above the valence-band top and 1.02 eV below the conduction-band bottom. (0/−1) lies 2.94 eV above the valence-band top and 0.80 eV below the conduction-band bottom.", "Counting from the valence-band top, the study from r²SCAN's energies, in the same gap, has (+1/0) at 2.62 eV; (0/−1) at 2.91 eV.", "At a charge of +1, it has 1 Au at 2.26 Å, 1 I at 2.75 Å and 1 K at 3.25 Å, where O had 1 I at 1.91 Å, 1 Au at 2.00 Å and 1 K at 3.37 Å, and lies 0.4 Å off the site. At a charge of 0, with one unpaired electron and 68% of the atoms' spin on one I and one O, it has 1 Au at 2.25 Å, 1 I at 3.02 Å and 1 K at 3.17 Å, where O had 1 I at 1.91 Å and 1 Au at 2.00 Å, and lies 0.5 Å off the site, and one I atom has moved 0.7 Å away from the defect's site. At a charge of −1, it has 1 Au at 2.24 Å and 1 K at 3.15 Å, where O had 1 I at 1.91 Å and 1 Au at 2.00 Å (of which 1 I is now 3.16 Å away), and lies 0.6 Å off the site, and one I atom has moved 0.8 Å away from the defect's site.", "The charge 0 is stable by only 0.11 eV, which is within this method's error, so it may not be stable at all. In the study in r²SCAN, the last electron at a charge of −1 is bound hardly more deeply, if at all, than one that traps itself in the perfect crystal, which gains 0.88 eV with its self-interaction avoided. So it may belong or pass to the host, and that charge may not be stable. HSE06 often makes so wide a gap too narrow, by a few tenths of an eV or, in the widest, by over 2 eV, so levels may lie further from one edge or both than is given, and one just inside the true gap may be missed.", "Another form of this crystal is 2 meV per atom lower, so this one may be unstable to a distortion that this supercell can't hold."], "on_the_method": {"known_error": "Twenty donors' levels were 0.13 eV from measured ones on average, but the eight deeper than 0.1 eV were 0.3 off and the worst 1.2."}}, "run_times": {"this_property": ["Our DFT code, r²SCAN single point (18 atoms, 36 k-points): 22 s on 4 vCPUs (Intel Xeon).", "Our DFT code, HSE06 single point with band energies (18 atoms, 36 k-points, bands at 3 k-points): 4.1 min on 16 vCPUs (Intel Xeon).", "Our DFT code, r²SCAN single point with band energies (18 atoms, 72 k-points, bands at 4 k-points): 38 s on 4 vCPUs (Intel Xeon).", "Our DFT code, r²SCAN DFPT Γ-point phonons, permittivity and Born charges with their ground state (18 atoms, 50 k-points, further k-points of its own for the field's response): 96 s on 16 vCPUs (Intel Xeon).", "pydefect, finite-size charge corrections, 14 runs: 2 to 3 s each on 4 vCPUs, summing to 36 s.", "Its runs, timed or not, include those on the perfect crystal, and the semilocal search for the defect's structures."]}}